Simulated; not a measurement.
{"formula": "Rb2YNpS4", "space_group": "P2/m", "property": "relaxed structure and formation energy", "method": {"name": "r²SCAN+rVV10", "program": "dft", "known_error": "On compounds of Pa to Cm in our tests, with or without rVV10, it missed over 50 measured formation enthalpies by 0.07 to 0.08 eV per atom and 147 volumes by 2.2% on average."}, "notes": ["A learned potential took the relaxation's first steps, and DFT finished it. No distortion of lower symmetry was looked for, except any that an order of spins or orbitals brings, so the crystal may be unstable against one.", "The values with spin–orbit coupling rest on a further run, with no atom moved and the spins started along c. All the others leave it out. With Pa to Cm we haven't tested the coupling's effect on the formation energy against measurement, and it can differ much between functionals and between programs.", "The hull is built from a list of measured and predicted phases of these elements, in the same method. Most of those were relaxed by a learned potential and then loosely by DFT, which in a few left the potential's cell as it was.", "In our tests the cohesive energies of 22 transition metals missed by 0.4 eV per atom on average, and a compound carries its elements' errors in proportion.", "In our tests the cohesive energies of Th to Cm missed by up to 1 eV per atom.", "A label such as Rb1 counts that element's sites, in the structure's order.", "The formation energy is relative to bcc Rb, hcp Y (ferromagnetic in r²SCAN+rVV10, unlike the real metal; the moments lower that metal by about 40 meV per Y atom), α-Np and orthorhombic S₈.", "Our list of phases has no other structure of this formula, so none was compared.", "A partly filled 5f shell has several states in r²SCAN, and a calculation can end in one that is up to 0.1 eV per atom above the lowest, with another gap and another ranking of the magnetic orders.", "The moments on neptunium are the spins alone, without the orbital moment, which opposes the spin and is usually as large or larger. The real moments on neptunium, and their order, may be quite different, or they may vanish.", "Neptunium has no stable isotope, so this crystal is radioactive.", "With spin–orbit coupling a gap in r²SCAN+rVV10 is usually too narrow, so it needn't be nearer the real one than the gap without.", "r²SCAN+rVV10 can choose the wrong magnetic order, or give one to a crystal that really has none."], "structure": {"cell": {"a": 7.12, "b": 4.11, "c": 7.974, "beta": 107.34}, "sites": [["Rb", "1a", 0, 0, 0], ["Rb", "1e", 0.5, 0.5, 0], ["Y", "1f", 0, 0.5, 0.5], ["Np", "1g", 0.5, 0, 0.5], ["S", "2m", 0.2261, 0, 0.695], ["S", "2n", 0.262, 0.5, 0.3034]], "relaxed_in": "r²SCAN+rVV10", "before_relaxation": {"source": "a calculated one from the Alexandria database", "space_group": "P2/m", "cell": {"a": 7.132, "b": 4.113, "c": 8.041, "beta": 107.26}, "sites": [["Rb", "1a", 0, 0, 0], ["Rb", "1e", 0.5, 0.5, 0], ["Y", "1f", 0, 0.5, 0.5], ["Np", "1g", 0.5, 0, 0.5], ["S", "2m", 0.2281, 0, 0.6928], ["S", "2n", 0.2685, 0.5, 0.3091]]}}, "values": {"formation_energy_eV_per_atom": -2.049, "energy_above_hull_meV_per_atom": 3, "cohesive_energy_eV_per_atom": 4.95, "band_gap_eV": 1.0, "gap_is_direct": true, "least_direct_gap_eV": 1.0, "density_g_per_cm3": 4.66, "volume_Å3_per_atom": 27.84, "magnetic_order": "antiferromagnetic", "kind_of_order_is_decided_in_this_method": true, "net_moment_μB_per_formula_unit": 0.0, "formation_energy_with_spin_orbit_eV_per_atom": -2.026, "band_gap_with_spin_orbit_eV": 0.83, "dimensions_of_bonding": 3, "is_polar": false, "nearest_neighbours_Å": {"Y–S": 2.77, "Np–S": 2.82, "Rb–S": 3.29}, "neighbours": {"Rb1": "6 S (2 at 3.29 and 4 at 3.30 Å) [RbS₆ octahedron, angles 76 to 104°]", "Rb2": "6 S (4 at 3.33 and 2 at 3.34 Å) [RbS₆ octahedron, angles 76 to 104°]", "Y": "6 S (2 at 2.77 and 4 at 2.78 Å) [YS₆ octahedron, angles 85 to 95°]", "Np": "6 S (4 at 2.82 and 2 at 2.83 Å) [NpS₆ octahedron, angles 85 to 95°]", "S1": "2 Y at 2.78 Å, 1 Np at 2.83 Å and 3 Rb (1 at 3.29 and 2 at 3.33 Å)", "S2": "1 Y at 2.77 Å, 2 Np at 2.82 Å and 3 Rb (2 at 3.30 and 1 at 3.34 Å)"}, "lowest_mixture_of_other_formulas": [{"formula": "RbNpS2", "space_group": "R-3m", "share_of_atoms": 0.5, "formation_energy_eV_per_atom": -1.922, "structure_is_from": "Alexandria"}, {"formula": "RbYS2", "space_group": "R-3m", "share_of_atoms": 0.5, "formation_energy_eV_per_atom": -2.182, "structure_is_from": "the Materials Project"}], "energy_above_that_mixture_meV_per_atom": 3}, "notes_on_the_results": {"notes": ["Through its 6 S, Y shares edges with 2 Y and 4 Np. Through its 6 S, Np shares edges with 4 Y and 2 Np. That count leaves out Rb.", "Its gap is called direct or indirect in the zone of the magnetic cell, which is twice as large as the crystal's primitive cell and folds its bands. r²SCAN puts the filled 5f levels of neptunium too high and the empty ones too low, so the real gap may be much wider than r²SCAN's."]}, "run_times": {"relaxation_and_ground_state": ["The learned potential PET-OMat, first guess at the structure, which DFT may not use (8 atoms): 13 s on 4 vCPUs (AMD EPYC).", "r²SCAN+rVV10 single point, 8 runs (8 atoms, spin-polarised): from 15 s (54 k-points, light settings) to 68 s (48 k-points) on 4 vCPUs, summing to 5.0 min.", "r²SCAN+rVV10 single point, 10 runs (spin-polarised): from 14 s (16 atoms, 30 k-points, light settings) to 4.0 min (16 atoms, 100 k-points) on 16 vCPUs (Intel Xeon), summing to 8.8 min.", "r²SCAN+rVV10 relaxation, 3 runs (spin-polarised): from 1.9 min (16 atoms, 40 k-points, 2 steps) to 3.6 min (16 atoms, 48 k-points, 4 steps) on 16 vCPUs (Intel Xeon), summing to 7.9 min.", "r²SCAN+rVV10 single point with band energies, 3 runs (16 atoms, spin-polarised): from 76 s (16 k-points, bands at 11 k-points) to 3.9 min (100 k-points, bands at 37 k-points) on 16 vCPUs, summing to 8.5 min.", "r²SCAN+rVV10+SOC single point with band energies, 2 runs (16 atoms, 16 k-points): 11 min (with a search for the band edges over many further k-points) and 12 min (bands at 11 k-points) on 16 vCPUs.", "Together these used 13 vCPU-hours."]}}